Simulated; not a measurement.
{"formula": "PdPt5", "space_group": "P4/mmm", "property": "optical response and colour of a metal", "method": {"name": "r²SCAN", "program": "dft", "known_error": "In our tests on 21 metals, its reflectance near 633 nm missed the measured one by 4 percentage points in the median, but by 19 to 28 in copper, TiN and AuAl₂, and in an earlier test by 38 in VN."}, "notes": ["The spectrum is that of independent particles, without local fields or spin–orbit coupling. The free electrons' damping isn't calculated, but taken as 0.1 eV. The transitions between bands are smeared by 0.1 eV, and their lifetimes, which would smooth peaks and dips, are left out.", "A reflectance is a flat surface's at normal incidence, and the colour is that of its mirror reflection in daylight. They and ε are means over polarisations. The film is free-standing and has that mean ε, and the sunlight is AM1.5G. The sphere is far smaller than the wavelength, and a value for a range is a mean over photon energy.", "These are the figures of the magnetic order that is given, and can change much with that order. The plasma energy and colour can be far off if the moments are false.", "The lowest plasmon is taken as the first energy at which ε₁ rises through zero with an ε₂ under 2, or under 5 if that zero is sharp."], "caution": "The crystal's structure or ground state is in some doubt; see the notes after the results.", "structure": {"cell": {"a": 2.782, "c": 11.804}, "sites": [["Pd", "1a", 0, 0, 0], ["Pt", "1d", 0.5, 0.5, 0.5], ["Pt", "2g", 0, 0, 0.3329], ["Pt", "2h", 0.5, 0.5, 0.1658]], "relaxed_in": "r²SCAN", "starting_structure": "a calculated one from the Alexandria database"}, "values": {"unscreened_plasma_energy_of_free_electrons_eV": 7.68, "least_unscreened_plasma_energy_over_polarisations_eV": 7.45, "polarisation_of_plasmon_and_onset": "none, as they are those of the mean ε", "lowest_plasmon_eV": null, "interband_onset_eV": null, "reflectance_percent": {"450 nm": 72, "550 nm": 77, "633 nm": 79, "650 nm": 79}, "permittivity_at_633_nm": {"ε1": -25, "ε2": 22}, "interband_ε2": {"0.5 eV": 98, "0.75 eV": 66, "1 eV": 49, "1.25 eV": 38, "1.5 eV": 30, "2 eV": 21, "3 eV": 10, "5 eV": 4.5}, "plasmonic_quality_−ε1/ε2_at_633_nm": 1.1, "colour_CIELAB": {"L*": 90, "a*": 0, "b*": 4, "C*": 4}, "sunlight_absorbed_by_an_opaque_piece_percent": 19, "daylight_through_a_10_nm_film_percent": 18, "width_of_hyperbolic_range_eV": 0.0, "absorption_of_a_small_sphere_in_water_um2_per_um3": {"400 to 700 nm": 11, "700 to 1350 nm": 1.9}, "mean_interband_ε2_from_800_to_2500_nm": 52}, "ground_state": {"method": "r²SCAN", "program": "dft", "energy_above_hull_meV_per_atom": 13, "magnetic_order": "ferromagnetic", "kind_of_order_is_decided_in_this_method": false}, "notes_on_the_results": {"notes": ["The free electrons' plasma energy is 7.68 eV (7.8 across c and 7.5 along c). The mean ε₁ first rises through zero at 6.34 eV, but with an ε₂ of 3.2 that is too damped to count as a plasmon. With such a loss a zero counts only if its width is under a fifth of its energy, and this one's width is 2.50 eV. The mean ε has no plasmon up to 24 eV.", "The mean ε₂ of the transitions between bands is already over 1 at 0.3 eV, the lowest energy that is looked at, so no onset is given.", "The absorption of a small sphere of it in water has no strong, clear peak between 0.5 and 5 eV, but rises to 118 μm² per μm³ by 5 eV. The sphere's plasmon needs ε₁ near −3.5 and a small ε₂.", "The remaining notes are on the crystal's structure and ground state.", "The magnetic order is undecided, since the lowest states are too close to rank with confidence. DFT often gives a metal weak moments that the real one lacks, so this one's may not be real.", "Spin–orbit coupling takes the ground state's largest spin moment from 0.29 to 0.16 μB."]}, "run_times": {"this_property": ["r²SCAN single point with independent-particle optics (6 atoms, 972 k-points, 59 empty bands, spin-polarised): 47 min on 4 vCPUs (AMD EPYC)."]}}